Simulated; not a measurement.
{"title": "Infrared bands of the groups that end 4H-SiC(000-1), with one H on each top C atom", "sort": "a face's ending", "surface": "4H-SiC(000-1), with one H on each top C atom", "series": [{"series": "faces that are ended with H", "what_changes": "the surface", "here": "4H-SiC(000-1), with one H on each top C atom"}], "method": {"structures": "The slab was cut from the bulk crystal, with 4 bilayers and an H-capped back. The lowest bilayer and its H are held. It ends on a hexagonally stacked bilayer, which is one of this polytype's two sorts of terrace. r²SCAN+rVV10 in our DFT code relaxed the slab. The periodic cell is 10.65 by 10.65 Å at 120°, with about 10 Å of vacuum along z. For this record each method relaxed all but the 36 held atoms again, in that same cell, by our quasi-Newton optimiser on VASP's forces, to 0.015 eV/Å unless a doubt says otherwise.", "dft": "Plane-wave PAW DFT in VASP 6.6.1, with a cutoff of 520 eV, the Γ point alone, Gaussian smearing of 0.01 eV, a dipole correction, and no spin unless a note says so. A value is r²SCAN+rVV10's unless it names another method.", "vibrations": "Each method's force constants are from central differences of its forces, at ±0.03 Å, or ±0.015 Å for an H on C, N, O, F or another H. Only the atoms whose positions are listed move: the top's ending groups, and usually the atoms that hold them. The others are held in place, and atoms that a translation of the slab relates share their constants.", "bands": "A band gathers nearby modes with one assignment, and gives their summed intensity and their mean wavenumber, weighted by the intensities of r²SCAN+rVV10's modes. Another method's modes, and those with every moving H replaced by D, are matched by overlap, and left out where that is poor. Modes under 300 cm⁻¹ aren't given, nor the slab's own, nor most that are dark because like groups move out of phase. A band's coupling is the kinetic energy that the held neighbours would have as free masses, as a share of its own. It's stated from 4%, where the band is less sure, and the band is left out from 8%, or from 30% for a ligand's own motion. Some that are given still lie among the slab's own phonons, and would mix with them.", "assignments": "Our code makes the assignments, by each bond's share of the potential energy and the bends' kinetic energies. Shares are rough for bends, and for bonds in a ring or a bridge, so a name with a share under half is unsure too. “On” lists a group's bonded neighbours, and a dash says nothing of a bond's order. Symmetric and antisymmetric compare a bridge's bonds to like atoms, and otherwise the like bonds of the atom that is named first. A force constant is the Cartesian one between the bond's two atoms, along the bond, and not a valence one.", "intensities": "An intensity is the usual double-harmonic one, per mole of cells, for only the named directions of the field. The normal one is from the slope of the whole cell's dipole, so it includes the slab's screening, and is that for a field in the vacuum. That slope is found from the forces in fields of ±0.1 V/Å. The in-plane one sums both directions, from PBEsol's Born charges by perturbation theory, with no dipole correction. These are rough on so few k-points, and what their sum misses zero by is taken off the slab's own heavy atoms. ", "anharmonicity": "“With anharmonicity” is an estimate for stretches of H, which takes each bond as a Morse oscillator whose exponent is from DFT's forces at ±0.06 Å, with one exponent for all of a carbon's H. It's rough for hydrogen-bonded groups."}, "known_errors": ["Against 31 measured bands of groups on semiconductors, r²SCAN+rVV10's wavenumbers (with anharmonicity for stretches of H, and otherwise harmonic) are a median 0.6% off, or 12 cm⁻¹, with 12 too high. 30 are within 6%, and the worst is 7% off. Of 23 differences of 20 cm⁻¹ or more between like bands, 23 have the right sign, and their median error is 30%. That passed our marks, which were a median of 2.5%, nine in ten within 6%, four signs in five, and differences to 50%.", "Intensities weren't checked on surfaces. In 21 measured bands of 8 small gases, r²SCAN+rVV10's are a median 18% off, and lie between 0.7 and 1.6 times the measured ones, which are themselves unsure by 10 to 20%.", "On 10 structures, letting one more shell of atoms move moved the bands above 1200 cm⁻¹ by a median of under 0.1% (at most 0.9%), and moved or split the lower ones by a median 0.7% (at most 7.4%). The former's intensities of over 10 km/mol changed by a median of under 1% (at most 87%).", "On 10 structures, a cutoff of 800 eV with finer grids (or on a metal a finer k-mesh and semicore shells) moved the bands above 1200 cm⁻¹ by a median 0.4% (at most 0.9%), and moved or split the lower ones by a median 0.2% (at most 2.1%). The former's intensities of over 10 km/mol changed by a median 3% (at most 25%).", "Wavenumbers are unscaled, and are for this one structure at rest, with its periodic images moving in phase. Overtones, Fermi resonances, line widths, temperature, other conformers and sites, and coupling to groups that are held are all left out."], "on_this_surface": {"moving_atoms": "C₁₂H₁₂", "modes_given": "23 of 72", "bands": [{"assignment": "C–H stretch of CH on three Si", "at": "C85 C86 C87 C88 C89 C90 C91 C92 C93 C94 C95 C96", "modes": 12, "harmonic_per_cm": {"r²SCAN+rVV10": 2986, "rev-vdW-DF2": 2903, "PBEsol": 2941}, "range_per_cm": [2981, 2986], "with_anharmonicity_per_cm": 2854, "harmonic_with_D_per_cm": 2190, "normal_intensity_km_per_mol": {"r²SCAN+rVV10": 35, "rev-vdW-DF2": 30, "PBEsol": 16}, "in_plane_intensity_km_per_mol": {"PBEsol": 0.0}, "bond_Å": {"r²SCAN+rVV10": 1.103, "rev-vdW-DF2": 1.112, "PBEsol": 1.111}, "force_constant_eV_per_Å2": 28.7}, {"assignment": "bend of CH on three Si", "at": "C85 C86 C87 C88 C89 C90 C91 C92 C93 C94 C95 C96", "mixed_with": "antisymmetric Si–C stretch of CH on three Si (11%)", "modes": 11, "harmonic_per_cm": {"r²SCAN+rVV10": 881, "rev-vdW-DF2": 867, "PBEsol": 845}, "range_per_cm": [879, 909], "normal_intensity_km_per_mol": {"r²SCAN+rVV10": 0.0, "rev-vdW-DF2": 0.0, "PBEsol": 0.0}, "in_plane_intensity_km_per_mol": {"PBEsol": 3600}}], "strongest_left_out_for_their_coupling": ["antisymmetric Si–C stretch of CH on three Si", "symmetric Si–C stretch of CH on three Si"], "agreement": "rev-vdW-DF2's wavenumbers lie a mean 2.2% below r²SCAN+rVV10's. PBEsol's wavenumbers lie a mean 2.8% below r²SCAN+rVV10's.", "positions_Å": "C85 -2.66 4.61 14.39; C86 -2.66 7.69 14.39; C87 -5.33 9.22 14.39; C88 0.00 3.07 14.39; C89 -10.65 6.15 14.39; C90 -2.66 10.76 14.39; C91 -7.99 4.61 14.39; C92 -7.99 7.69 14.39; C93 -5.33 0.00 14.39; C94 -5.33 3.07 14.39; C95 -5.33 6.15 14.39; C96 -2.66 1.54 14.39; H109 -2.66 4.61 15.49; H110 -2.66 7.69 15.49; H111 -5.33 9.22 15.49; H112 0.00 3.07 15.49; H113 -10.65 6.15 15.49; H114 -2.66 10.76 15.49; H115 -7.99 4.61 15.49; H116 -7.99 7.69 15.49; H117 -5.33 0.00 15.49; H118 -5.33 3.08 15.49; H119 -5.33 6.15 15.49; H120 -2.66 1.54 15.49"}, "run_times": ["r²SCAN+rVV10 relaxation in VASP, after a rough warm-up in PBEsol (120 atoms): 1,068 s on 16 vCPUs (AMD EPYC).", "r²SCAN+rVV10 force constants and dipole derivatives by finite differences in VASP, after a rough warm-up in PBEsol (120 atoms): 2,342 s on 16 vCPUs (AMD EPYC).", "r²SCAN+rVV10 forces in two fields along the normal in VASP, after a rough warm-up in PBEsol (120 atoms): 1,017 s on 16 vCPUs (AMD EPYC).", "rev-vdW-DF2 relaxation in VASP, after a rough warm-up in PBEsol (120 atoms): 520 s on 16 vCPUs (AMD EPYC).", "rev-vdW-DF2 force constants and dipole derivatives by finite differences in VASP, after a rough warm-up in PBEsol (120 atoms): 1,350 s on 16 vCPUs (Intel Xeon).", "rev-vdW-DF2 forces in two fields along the normal in VASP, after a rough warm-up in PBEsol (120 atoms): 392 s on 16 vCPUs (AMD EPYC).", "PBEsol relaxation in VASP, after a rough warm-up in PBEsol (120 atoms): 269 s on 16 vCPUs (AMD EPYC).", "PBEsol force constants and dipole derivatives by finite differences in VASP, after a rough warm-up in PBEsol (120 atoms): 742 s on 16 vCPUs (AMD EPYC).", "PBEsol Born charges by perturbation theory in VASP, after a rough warm-up in PBEsol (120 atoms): 1,791 s on 16 vCPUs (AMD EPYC).", "PBEsol forces in two fields along the normal in VASP, after a rough warm-up in PBEsol (120 atoms): 416 s on 16 vCPUs (AMD EPYC)."]}